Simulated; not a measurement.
{"formula": "Ba2MgGa2P4", "space_group": "C2/m", "property": "orbital make-up of the electronic states", "method": {"name": "r²SCAN, with Löwdin's projections of the states", "program": "our DFT code", "known_error": "In our tests on 61 crystals, our DFT code and VASP agreed within 0.05 eV on a centre and 1 point on a share nine times in ten, but another choice of orbitals often changes a share by 10 to 60% of itself, and typically moves a centre by 0.1 eV, or by 0.3 for an early metal's d and 0.7 for a metal's p."}, "notes": ["Our DFT code projects the states on free atoms' orbitals, made orthogonal by Löwdin's method, and our own script averages over energy, so counts and shares are approximate.", "A shell's centre is the mean energy of the middle 80% of its filled states, over all its element's atoms, and its marks are the means around their 10% and 90% points. Its count includes its share of the bonds, so a formally empty shell has one too.", "Energies are from the valence-band top, and states are counted down to −17 eV. A shell may have gaps between its marks, so its centre is a mean and needn't be a level. Weight in a distant band can pull a mark far out, and the centre too.", "The shares of the highest filled and the lowest empty state are means over any states that are degenerate with them. Those within 0.3 eV can differ, since a flatter band nearby can outweigh that state.", "The rest of the states lies in shells that aren't named, such as most elements' outer s, or in no orbital, as between the atoms. Most metals' empty p shells aren't projected on, so their neighbours' counts and shares take in part of that weight.", "The empty d shell of Ba is projected on for the shares, and not for the counts.", "The d shell of Ba is wide enough to take in part of the neighbours' states, so its weight in the filled states can be too high.", "These states are calculated without spin–orbit coupling, which would split Ba 5p."], "values": {"filled_shells": {"Ba 5p": {"electrons_per_atom": 6.0, "centre_eV": -13.68, "lower_mark_eV": -14.1, "upper_mark_eV": -12.7}, "Ga 4s": {"electrons_per_atom": 1.0, "centre_eV": -7.58, "lower_mark_eV": -12.0, "upper_mark_eV": -4.5}, "Ga 4p": {"electrons_per_atom": 2.0, "centre_eV": null, "lower_mark_eV": null, "upper_mark_eV": -2.1}, "P 3p": {"electrons_per_atom": 4.4, "centre_eV": -2.41, "lower_mark_eV": -5.4, "upper_mark_eV": -0.7}}, "shares_within_0.3_eV_of_the_valence_band_top_percent": {"P 3p": 83, "Ba 5d": 10, "Ga 4p": 1, "Ga 4s": 1, "the rest": 5}, "shares_within_0.3_eV_of_the_conduction_band_bottom_percent": {"Ga 4s": 28, "Ba 5d": 23, "P 3p": 19, "Ga 4p": 15, "the rest": 15}, "shares_of_the_highest_filled_state_percent": {"P 3p": 87, "Ba 5d": 8, "Ga 4s": 1, "the rest": 4}, "shares_of_the_lowest_empty_state_percent": {"Ba 5d": 28, "Ga 4s": 25, "P 3p": 19, "Ga 4p": 18, "the rest": 9}}, "structure": {"cell": {"a": 15.57, "b": 3.944, "c": 7.37, "beta": 108.85}, "sites": [["Ba", "4i", 0.1223, 0, 0.5443], ["Mg", "2a", 0, 0, 0], ["Ga", "4i", 0.3335, 0, 0.0152], ["P", "4i", 0.214, 0, 0.1839], ["P", "4i", 0.4794, 0, 0.2307]], "relaxed_in": "r²SCAN", "starting_structure": "a calculated one from the Alexandria database"}, "ground_state": {"method": "r²SCAN", "program": "our DFT code", "energy_above_hull_meV_per_atom": 72, "magnetic_order": "none"}, "notes_on_the_results": {"notes": ["Part of Ga 4p lies far down, among the s bands, which pull its lower mark down to −11.3 eV, and can pull its centre too, which comes out at −5.62 eV, so neither is given as a value.", "The highest energy at which Ba 5p holds most of the states is −13.25 eV, and the next band begins 0.85 eV above that.", "The remaining notes are on the crystal's structure and ground state.", "At its size, the gap in r²SCAN is typically 20 to 40% too narrow, by our tests, and can be under half the real one."]}, "run_times": {"this_property": ["Our DFT code, r²SCAN single point with density of states, 2 runs (9 atoms, 320 k-points, 1,800-point k-mesh for the density of states): 32 to 49 s each on 16 vCPUs (AMD EPYC).", "Of these, the runs added for the analysis of the shells (methods run: r²SCAN) used 13 vCPU-minutes.", "Of these, the runs added for the analysis of the band edges (methods run: r²SCAN) used 8.5 vCPU-minutes.", "A calculation may also rest on runs that weren't added for it."]}}